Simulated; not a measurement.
{"formula": "BaLaCuTe3", "space_group": "P2_1/m", "property": "electric field gradients and quadrupole couplings", "method": {"name": "r²SCAN+rVV10", "program": "dft", "known_error": "In our tests on 74 crystals, 83 quadrupole couplings of various elements lay typically 10% from the measured ones, and within 25% four times in five, though small ones can be far off."}, "notes": ["The gradients are for atoms at rest. Vzz is the tensor's principal value of largest size. A coupling is the size of eQVzz/h, for the isotope's tabulated quadrupole moment Q (Stone, IAEA, INDC(NDS)-0833, 2021). A site's number counts its element's sites in the structure's order.", "Spin–orbit coupling is left out, which can move the gradients at and beside Te. In our tests it moved some heavy elements' by next to nothing, and Bi's in Bi₂Se₃ by over half.", "The remaining notes are on the crystal's structure and ground state.", "r²SCAN+rVV10 puts Cu's and Ag's filled d levels too high, so such a compound's gap is typically 0.6 to 1.1 eV too narrow, and can close."], "caution": "Some of these results are doubtful; see the notes after them.", "structure": {"cell": {"a": 9.618, "b": 4.508, "c": 9.846, "beta": 102.8}, "sites": [["Ba", "2e", 0.1793, 0.25, 0.2421], ["La", "2e", 0.6716, 0.25, 0.1656], ["Cu", "2e", 0.0811, 0.25, 0.5901], ["Te", "2e", 0.1022, 0.25, 0.864], ["Te", "2e", 0.5647, 0.25, 0.8255], ["Te", "2e", 0.8009, 0.25, 0.4869]], "relaxed_in": "r²SCAN+rVV10", "starting_structure": "a calculated one from the Alexandria database"}, "values": {"sites": {"Ba": {"Vzz_1e21_V_per_m2": 2.11, "asymmetry": 0.82, "isotope": "137Ba", "quadrupole_coupling_size_MHz": 12.1, "highest_NQR_line_MHz": 6.67}, "La": {"Vzz_1e21_V_per_m2": -1.72, "asymmetry": 0.32, "isotope": "139La", "quadrupole_coupling_size_MHz": 8.56, "highest_NQR_line_MHz": 1.81}, "Cu": {"Vzz_1e21_V_per_m2": 1.14, "asymmetry": 0.25, "Vzz_axis": "along c (towards a neighbouring Te)", "isotope": "63Cu", "quadrupole_coupling_size_MHz": 6.04, "highest_NQR_line_MHz": 3.05}, "Te1": {"Vzz_1e21_V_per_m2": 12.3, "asymmetry": 0.18}, "Te2": {"Vzz_1e21_V_per_m2": 2.31, "asymmetry": 0.42}, "Te3": {"Vzz_1e21_V_per_m2": -15.1, "asymmetry": 0.29}}}, "ground_state": {"method": "r²SCAN+rVV10", "program": "dft", "energy_above_hull_meV_per_atom": 32, "magnetic_order": "none"}, "notes_on_the_results": {"notes": ["By Löwdin's projections, Cu's d orbitals hold 9.84 electrons, and dxy + dx²−y² − (dxz + dyz)/2 − dz² is +0.02, with z along the axis of Vzz. These counts move charge from anions to cations, so they compare only between sites with like neighbours, and to about 0.03 electron. A positive imbalance makes Vzz more positive, but uneven p orbitals, which aren't counted, often outweigh it.", "Where the asymmetry is near 1, Vzz's sign and axis say little.", "The remaining notes are on the crystal's structure and ground state.", "The crystal lies 32 meV per atom above another structure of this formula, a measured one (COD 1522269) in space group Pnma."]}, "run_times": {"this_property": ["r²SCAN+rVV10 single point with electric field gradients (12 atoms, 90 k-points): 14 s on 16 vCPUs (AMD EPYC).", "r²SCAN+rVV10 single point (12 atoms, 90 k-points): 19 s on 16 vCPUs (AMD EPYC).", "Together these used 8.8 vCPU-minutes."]}}